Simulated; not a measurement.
{"fragment": "H", "formula": "H", "covered_by": "AlCl*, 3 in the cell, or 3.0 a nm²", "face": "RhAl(110)", "about": "Part of a network of reactions for the thermal atomic layer deposition of RhAl on itself. The slab was cut from the crystal at rev-vdW-DF2's lattice (a = 2.990 Å), and is 6.4 Å thick, with its lowest 50% of atoms held and Al and Rh outermost. In rev-vdW-DF2 it had the lowest surface energy of 8 endings of 5 low-index faces that aren't polar, each in its smallest cell, at chemical potentials midway between those of the film's equilibria with its two neighbouring solids. In rev-vdW-DF2's tests of this slab with Cl, CO and an adatom, a finer k-mesh than the energies' moved an energy of adsorption by up to 0.04 eV (2.3%), a wider cell (where the site was the same) by 0.009 eV (0.5%), and more held layers by 0.06 eV (3.7%), where the percentages are of those energies' mean size.", "method": "Plane-wave PAW DFT in our DFT code. rev-vdW-DF2 made the structures and vibrations, from starts that learned potentials proposed, and r²SCAN+rVV10, optB88-vdW and RPBE are single points on those structures. optB88-vdW is close kin to rev-vdW-DF2, so their agreement shows little. RPBE has no dispersion, so it binds large fragments too weakly, to the slab and to each other. A star marks what is adsorbed. Energies are electronic, with no zero-point energy unless they say so. PET-MAD ran with D3 dispersion. The slab is Al32Rh32, with its lowest 32 atoms held, in a cell of 1.01 nm² by 22.5 Å, with a dipole correction. Its k-mesh is 2×2 shifted for structures and 3×3 for energies, which are extrapolated from a Gaussian smearing of 0.2 eV. Each energy had a search for lower electronic states. rev-vdW-DF2's also tested for a magnet, and the other methods have spin only where it found one. In a bond or a structure the slab's atoms are marked (s) and the layer's (l), and z is from the slab's highest atom under the layer alone. Atoms count as bonded within 1.22 times the sum of their covalent radii plus 0.1 Å, and hollows of different stacking aren't told apart. Wavenumbers are with the slab held still, so by the reduced mass the stretch of a bond to one of its atoms is too low, by up to about half where that atom is much the lighter. The layer is held still too, so the stretch of a heavy atom's bond to one of its light atoms can be several times too low. The layer's copies are spectators, and whatever the equation names is added to them. Every structure has that same count, which stay whole on the slab but are arranged anew, and its energy is taken against the layer alone, as its own search arranged it, which needn't be the lowest way. What is added can squeeze the spectators into the rest of a small cell, which can cost more than on a wide face at this coverage. Only a metal atom that is added, bare or in a complex, may bond to spectators, and not if one of its ligands is their like. Any other bond to one counts as another species, and so as another step. Whether such a layer would form, or last at a process's temperature, isn't tested here.", "the_layer_alone_in_rev-vdW-DF2": {"copies_by_their_bonds": {"Al to 2 Al and 2 Rh": 3}}, "known_errors": ["Against 9 binding energies of H, O and small molecules on Ru, Rh and Ir, derived from measurements, the mean absolute error was 0.33 eV (29% of the mean size) in rev-vdW-DF2, 0.49 (43%) in r²SCAN+rVV10, 0.33 (29%) in optB88-vdW and 0.29 (25%) in RPBE. In rev-vdW-DF2, all of them were too strong. RPBE's error is mostly that of NH₃ and two alkanes, which it binds too weakly or not at all. In rev-vdW-DF2, 7 differences between them of over 0.2 eV (0.61 on average) were 25% off, and 100% had the right sign. So rev-vdW-DF2 missed our pass mark (0.2 eV and 25%, with differences under 50% off and 85% right in sign). Trends between faces are barely tested. No measured case had a halogen, a precursor or a large ligand, or was on Mo or a compound.", "That check is of clean faces. Among spectators only two values were checked, water's binding among O on Ru and CO's barrier to burning among O on Rh (with 0.44 of a layer, against the measured 0.5), and the mean absolute error was 0.18 eV (20% of the mean size) in rev-vdW-DF2, 0.33 (37%) in r²SCAN+rVV10, 0.18 (21%) in optB88-vdW and 0.27 (30%) in RPBE. These are too few for a pass.", "A lower arrangement may exist. A fragment that is no step's reactant has seldom had such a start.", "Of 161 random states and tops on covered faces, a search twice as long from another seed found one lower by over 0.1 eV for 29 (18%), by 1.12 eV at most, and only a higher one for 25. It found one for 1 of the 2 that had none.", "In 14 random cases with no spin in the narrower cells, VASP's r²SCAN+rVV10 gave the saddles' heights over their two ends within 0.008 eV of this program's on average (1.0% of their mean size), and 0.04 eV at worst."], "search": "The learned potential PET-MAD relaxed 72 starts, and then 32 changes to the lowest. Some were set aside, as it bonded to a spectator (6 starts); a spectator broke up (1 start). Another learned potential relaxed the lowest again. DFT relaxed 5 of the proposed structures.", "reaction": "0.5 H2(g) → H*", "its_energy_eV": {"covered": {"rev-vdW-DF2": -0.43, "r²SCAN+rVV10": -0.56, "optB88-vdW": -0.36, "RPBE": -0.28, "range": "0.28 eV, 69% of their mean size (0.20 eV without RPBE)", "signs": "agree"}, "clean": {"rev-vdW-DF2": -0.49, "r²SCAN+rVV10": -0.6, "optB88-vdW": -0.43, "RPBE": -0.37}}, "rise_from_the_clean_face_eV": {"rev-vdW-DF2": 0.06, "r²SCAN+rVV10": 0.04, "optB88-vdW": 0.07, "RPBE": 0.08, "range": "0.04 eV, of values near zero (0.03 eV without RPBE)", "signs": "agree"}, "in_rev-vdW-DF2": {"bonded": "H to 2 Rh", "bonded_on_the_clean_face": "H to 1 Al and 2 Rh", "bonds_to_the_slab_Å": {"H1–Rh(s)": [1.83, 1.85]}, "bader_charge_e": -0.31, "work_function_eV": {"the_layer_alone": 5.72, "with_it": 5.65}, "wavenumbers_cm-1": "422 844 1100", "to_the_nearest_spectators_Å": ["H1–Al(l) 3.21", "H1–Al(l) 4.96", "H1–Al(l) 4.98"], "structure_Å": "H1 0.00 0.00 0.91; Rh(s) -0.56 -1.42 -0.11; Rh(s) 1.12 0.95 -0.21; Al(l) -1.49 -2.72 1.77; Al(l) -1.42 4.67 1.78; Al(l) -4.90 -0.18 1.78"}, "run_times": ["a search for a fragment's layers with the learned potential PET-MAD (86 atoms): 1,918 s on 16 vCPUs (AMD EPYC).", "anneals by molecular dynamics, and relaxations with a learned potential, and not DFT (70 atoms): 105 s on one shared H100.", "relaxations with a learned potential, and not DFT, 2 runs (70 to 71 atoms): 1 s each on one shared H100.", "rev-vdW-DF2 relaxation of a slab in our DFT code, 10 runs (70 to 71 atoms): 31 to 131 s each on 16 vCPUs (AMD EPYC, Intel Xeon).", "rev-vdW-DF2 single point on a slab in our DFT code, with a search for lower electronic states, 5 runs (70 to 71 atoms): 18 to 286 s each on 16 vCPUs (AMD EPYC).", "a search for a fragment's poses with the learned potential PET-MAD (65 atoms): 48 s on 16 vCPUs (Intel Xeon).", "a search for a fragment's poses among spectators with the learned potential PET-MAD (71 atoms): 152 s on 16 vCPUs (AMD EPYC).", "r²SCAN+rVV10 single point on a slab in our DFT code, with a search for lower electronic states, 2 runs (70 to 71 atoms): 89 to 230 s each on 16 vCPUs (AMD EPYC, Intel Xeon).", "optB88-vdW single point on a slab in our DFT code, with a search for lower electronic states, 2 runs (70 to 71 atoms): 29 to 38 s each on 16 vCPUs (AMD EPYC).", "RPBE single point on a slab in our DFT code, with a search for lower electronic states, 2 runs (70 to 71 atoms): 42 to 62 s each on 16 vCPUs (Intel Xeon).", "rev-vdW-DF2 force constants of an adsorbate by finite differences in our DFT code (71 atoms): 80 s on 16 vCPUs (Intel Xeon)."]}